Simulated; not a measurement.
{"formula": "Mo2CoNi", "space_group": "Pmm2", "property": "electric field gradients and quadrupole couplings", "method": {"name": "r²SCAN", "program": "our DFT code", "known_error": "In our tests on 74 crystals, none a known magnet or with a U, 83 quadrupole couplings lay typically 10% from the measured ones, but small ones can be far off, and in four salts with nearly degenerate d orbitals Fe's Mössbauer splittings were mostly 1.6 to 3 times too large."}, "notes": ["The gradients are for atoms at rest. Vzz is the tensor's principal value of largest size. A coupling is the size of eQVzz/h, for the isotope's tabulated quadrupole moment Q (Stone, IAEA, INDC(NDS)-0833, 2021). A site's number counts its element's sites in the structure's order.", "The gradient at Ni is less sure than the known error says. In our repeats of gradients over 0.3 × 10²¹ V/m² that passed our other checks, our DFT code's and VASP's sizes differed by over a quarter at 17 of 48 sites of Ni and 12 of 44 of Ir, against 4% of all others.", "The gradients are those of the magnetic state, whose order, uneven filling of the orbitals or slight distortion can give a site a gradient or an asymmetry that the structure's symmetry forbids. Where it makes a site's atoms differ, the largest is given. An NQR line leaves out the hyperfine field of that order, which would split it.", "The remaining notes are on the crystal's structure and ground state.", "r²SCAN puts the magnetic metals Cr, Fe and Co too low in energy beside many of their compounds, so one that has been made can seem unstable, most of all where that element is among its competing phases.", "r²SCAN can give a metal moments that are too large, or that the real one lacks, and can choose the wrong order."], "caution": "Some of these results are doubtful; see the notes after them.", "values": {"sites": {"Mo1": {"Vzz_1e21_V_per_m2": -3.32, "asymmetry": 0.99, "isotope": "95Mo", "quadrupole_coupling_size_MHz": 1.77, "highest_NQR_line_MHz": 0.468}, "Mo2": {"Vzz_1e21_V_per_m2": -6.57, "asymmetry": 0.31, "isotope": "95Mo", "quadrupole_coupling_size_MHz": 3.49, "highest_NQR_line_MHz": 1.03}, "Co": {"Vzz_1e21_V_per_m2": 0.95, "asymmetry": 0.77, "Vzz_axis": "along a (towards a neighbouring Co)", "isotope": "59Co", "quadrupole_coupling_size_MHz": 9.63, "highest_NQR_line_MHz": 1.93}, "Ni": {"Vzz_1e21_V_per_m2": -1.25, "asymmetry": 0.65, "isotope": "61Ni", "quadrupole_coupling_size_MHz": 4.9, "highest_NQR_line_MHz": 2.62}}}, "structure": {"cell": {"a": 2.636, "b": 4.266, "c": 4.593}, "sites": [["Mo", "1a", 0, 0, 0], ["Mo", "1b", 0, 0.5, 0.3594], ["Co", "1c", 0.5, 0, 0.5126], ["Ni", "1d", 0.5, 0.5, 0.8438]], "relaxed_in": "r²SCAN", "starting_structure": "a calculated one from the Alexandria database"}, "ground_state": {"method": "r²SCAN", "program": "our DFT code", "energy_above_hull_meV_per_atom": 98, "magnetic_order": "antiferromagnetic"}, "notes_on_the_results": {"notes": ["By Löwdin's projections, Co's d orbitals hold 7.75 electrons, and dxy + dx²−y² − (dxz + dyz)/2 − dz² is 0.00, with z along the axis of Vzz. These counts move charge from anions to cations, so they compare only between sites with like neighbours, and to about 0.03 electron. A positive imbalance makes Vzz more positive, but uneven p orbitals, which aren't counted, often outweigh it.", "At Mo1, Mo2 and Ni, a coarser mesh of k-points may change the gradient by up to a quarter, or by 0.04 × 10²¹ V/m² where it is small.", "Where the asymmetry is near 1, Vzz's sign and axis say little."]}, "run_times": {"this_property": ["Our DFT code, r²SCAN single point with electric field gradients, 2 runs (8 atoms, spin-polarised): 29 s (1,872 k-points) and 61 s (4,096 k-points) on 16 vCPUs (AMD EPYC).", "Our DFT code, r²SCAN single point (8 atoms, 2,048 k-points, spin-polarised): 2.9 min on 16 vCPUs (Intel Xeon).", "Together these used 71 vCPU-minutes."]}}